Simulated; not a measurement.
{"formula": "La3Al9Ge2", "space_group": "Immm", "property": "plasma frequency and Fermi velocity", "method": {"name": "r²SCAN", "program": "The DFT code and BoltzTraP2 26.3.1", "known_error": "In our tests on 28 metals, its plasma frequencies missed the measured ones by 13% in the median and were mostly too high, most of all in the magnets Fe and FeSn, at 1.7 and 2.6 times the measured."}, "notes": ["BoltzTraP2 interpolated the bands from 818 irreducible k-points. The sums over the Fermi surface are at 300 K, without spin–orbit coupling. The plasma frequency is Drude's, unscreened. All electrons are taken to have one mean free path λ, which isn't calculated. Correlations that make electrons heavier are left out."], "structure": {"cell": {"a": 4.542, "b": 9.923, "c": 13.128}, "sites": [["La", "2a", 0, 0, 0], ["La", "4i", 0, 0, 0.3179], ["Al", "2d", 0.5, 0, 0.5], ["Al", "8l", 0, 0.2714, 0.1396], ["Al", "8l", 0, 0.366, 0.334], ["Ge", "4h", 0, 0.222, 0.5]], "relaxed_in": "r²SCAN", "starting_structure": "a calculated one from the Alexandria database"}, "values": {"plasma_frequency_eV": 4.26, "rms_fermi_velocity_1e5_m_per_s": 6.23, "resistivity_times_mean_free_path_1e-16_ohm_m2": 18.3, "lowest_plasma_frequency_eV": 3.51, "highest_plasma_frequency_eV": 4.67, "resistivity_times_mean_free_path_along_best_axis_1e-16_ohm_m2": 16.2, "resistivity_times_mean_free_path_along_worst_axis_1e-16_ohm_m2": 24.5}, "ground_state": {"method": "r²SCAN", "program": "dft", "energy_above_hull_meV_per_atom": 109, "magnetic_order": "none"}, "notes_on_the_results": {"notes": ["The plasma frequency is 4.67 eV along c, 4.52 along a and 3.51 along b, with a root mean square of 4.26. On their own k-mesh, these sums have 0.38 states per eV and atom at the Fermi level.", "The resistivity times λ is 16.2 × 10⁻¹⁶ Ω m² along c, 16.4 along a and 24.5 along b, with a harmonic mean of 18.3."]}, "run_times": {"this_property": ["r²SCAN single point with band energies, 7 runs (14 atoms, 160 k-points): from 11 s (bands at 54 k-points) to 30 s (bands at 818 k-points) on 16 vCPUs (AMD EPYC), summing to 2.2 min.", "BoltzTraP2, band interpolation and Boltzmann transport, 4 runs (14 atoms, 8 bands): from 4 s (54 irreducible k-points) to 7 s (818 irreducible k-points) on 4 vCPUs (Intel Xeon), summing to 22 s.", "Together these used 36 vCPU-minutes."]}}